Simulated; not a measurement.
{"formula": "CsCeSe2", "space_group": "P6_3/mmc", "property": "band gap", "method": {"name": "HSE06, without phonons or spin–orbit coupling", "program": "dft", "known_error": "We have no test on such magnets, and in our tests on 44 magnetic insulators of 3d metals HSE06 missed the measured gap by 0.7 eV on average."}, "notes": ["Whether the gap is direct is judged in the zone of the magnetic cell, which is twice as large as the crystal's primitive cell and folds its bands.", "The remaining notes are on the crystal's structure and ground state.", "r²SCAN leaves the 4f electron of trivalent Ce at the Fermi level, which can make an insulator a metal. A partly filled 4f shell has several states in r²SCAN, and a calculation can end in one that is up to 0.1 eV per atom above the lowest.", "r²SCAN+rVV10 can choose the wrong magnetic order, or give one to a crystal that really has none."], "caution": "The crystal's structure or ground state is in some doubt; see the notes after the results.", "structure": {"cell": {"a": 4.403, "c": 16.605}, "sites": [["Cs", "2c", "1/3", "2/3", 0.25], ["Ce", "2a", 0, 0, 0], ["Se", "4f", "1/3", "2/3", 0.596]], "relaxed_in": "r²SCAN+rVV10", "starting_structure": "a calculated one from the Open Quantum Materials Database"}, "values": {"band_gap_eV": 2.99, "gap_type": "direct", "least_direct_gap_eV": 2.99}, "ground_state": {"method": "r²SCAN+rVV10", "program": "dft", "energy_above_hull_meV_per_atom": 0, "band_gap_eV": 0.97, "magnetic_order": "antiferromagnetic", "kind_of_order_is_decided_in_this_method": false}, "notes_on_the_results": {"notes": ["HSE06 was started in more than one way, since it can stay in whichever state of an open shell it begins with.", "The run that is given began from a filling of the orbitals that a search in PBEsol+U had found, with a U on the d or f orbitals in its semilocal first stage alone.", "It ends 4.7 meV per atom below the state that HSE06 reaches from r²SCAN+rVV10's moments alone, on the same structure.", "The remaining notes are on the crystal's structure and ground state.", "The magnetic order is undecided, since the lowest states are too close to rank with confidence.", "The gap depends on the order: in r²SCAN+rVV10 and on the same k-points, another state, with a net moment of 1.0 μB per formula unit, has a gap that is 0.07 eV narrower."]}, "run_times": {"this_property": ["HSE06 single point with band energies (16 atoms, 18 k-points, bands at 7 k-points, spin-polarised): 28 min on 16 vCPUs (Intel Xeon).", "HSE06 single point with band energies (16 atoms, 18 k-points, bands at 7 k-points, spin-polarised): 11 min on 32 vCPUs (Intel Xeon).", "PBEsol+U single point (16 atoms, 6 k-points, spin-polarised): 6.1 min on 4 vCPUs (Intel Xeon).", "PBEsol+U single point (16 atoms, 6 k-points, spin-polarised): 9 s on 16 vCPUs (Intel Xeon).", "PBEsol+U search for the lowest filling of the orbitals (16 atoms, 6 k-points, spin-polarised, light settings): 93 s on 4 vCPUs (Intel Xeon).", "Together these used 14 vCPU-hours."]}}